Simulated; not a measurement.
{"formula": "Mg2InBi", "space_group": "P4/mmm", "property": "relaxed structure and formation energy", "method": {"name": "r²SCAN+rVV10", "program": "our DFT code"}, "notes": ["A learned potential took the relaxation's first steps, and DFT finished it. No distortion of lower symmetry was looked for, except any that an order of spins or orbitals brings, so the crystal may be unstable against one.", "The values with spin–orbit coupling rest on a further run, with no atom moved. All the others leave it out. In our tests on six compounds, our DFT code and VASP differed by 0.01 eV per atom on average in the coupling's effect on the formation energy.", "The hull is built from a list of measured and predicted phases of these elements, in the same method. Most of those were relaxed by a learned potential and then loosely by DFT, which in a few left the potential's cell as it was.", "Without spin–orbit coupling, which lowers free atoms of Tl, Pb, Bi and Po, the cohesive energy is too high.", "The states at the Fermi level are averaged over about 0.1 eV.", "The formation energy is relative to hcp Mg, fcc In and rhombohedral Bi.", "Our list of phases has no other structure of this formula, so none was compared."], "values": {"formation_energy_eV_per_atom": -0.113, "energy_above_hull_meV_per_atom": 119, "cohesive_energy_eV_per_atom": 2.32, "band_gap_eV": 0.0, "states_at_fermi_level_per_eV_per_atom": 0.32, "unenhanced_sommerfeld_coefficient_mJ_per_K2_per_mol_of_atoms": 0.75, "density_g_per_cm3": 6.28, "volume_Å3_per_atom": 24.6, "magnetic_order": "none", "formation_energy_with_spin_orbit_eV_per_atom": -0.098, "band_gap_with_spin_orbit_eV": 0.0, "states_at_fermi_level_with_spin_orbit_per_eV_per_atom": 0.32, "dimensions_of_bonding": 3, "is_polar": false, "nearest_neighbours_Å": {"Mg–Bi": 3.21, "Mg–In": 3.21}, "neighbours": {"Mg": "4 In at 3.21 Å, 4 Bi at 3.21 Å and 4 Mg at 3.42 Å [cuboctahedron]", "In": "8 Mg at 3.21 Å and 4 Bi at 3.42 Å [cuboctahedron]", "Bi": "8 Mg at 3.21 Å and 4 In at 3.42 Å [cuboctahedron]"}, "lowest_mixture_of_other_formulas": [{"formula": "Mg3Bi2", "space_group": "P-3m1", "share_of_atoms": 0.625, "formation_energy_eV_per_atom": -0.31, "structure_is_from": "the Materials Project"}, {"formula": "Mg2In5", "space_group": "P4/mbm", "share_of_atoms": 0.25, "formation_energy_eV_per_atom": -0.093, "structure_is_by_analogy": true}, {"formula": "Mg3In4", "space_group": "Cmmm", "share_of_atoms": 0.125, "formation_energy_eV_per_atom": -0.122, "structure_is_by_analogy": true}], "energy_above_that_mixture_meV_per_atom": 119}, "structure": {"cell": {"a": 4.832, "c": 4.215}, "sites": [["Mg", "2e", 0, 0.5, 0.5], ["In", "1a", 0, 0, 0], ["Bi", "1c", 0.5, 0.5, 0]], "relaxed_in": "r²SCAN+rVV10", "before_relaxation": {"source": "a calculated one from the Alexandria database", "space_group": "P4/mmm", "cell": {"a": 4.913, "c": 4.252}, "sites": [["Mg", "2e", 0, 0.5, 0.5], ["In", "1a", 0, 0, 0], ["Bi", "1c", 0.5, 0.5, 0]]}}, "notes_on_the_results": {"notes": ["No moments survive from a start with parallel spins."], "on_the_method": {"known_error": "On compounds with a large volume per atom in our tests, it missed measured formation enthalpies by 0.06 eV per atom and volumes by 1.7% on average. Its competing phases and elements may have used any of our builds. Put on one zero, their energies agreed within 0.13 meV per atom in nine of ten, but about one magnetic run in fifty ended in another state."}}, "run_times": {"relaxation_and_ground_state": ["The learned potential PET-MAD, first guess at the structure, which DFT may not use (4 atoms): 12 s on 4 vCPUs (AMD EPYC).", "Our DFT code, r²SCAN+rVV10 single point, 3 runs (4 atoms): from 7 s (300 k-points, light settings) to 11 s (300 k-points, spin-polarised, light settings) on 4 vCPUs (Intel Xeon), summing to 28 s.", "Our DFT code, r²SCAN+rVV10 relaxation (4 atoms, 384 k-points, 6 steps): 23 s on 4 vCPUs (Intel Xeon).", "Our DFT code, r²SCAN+rVV10 relaxation (4 atoms, 2,178 k-points, 4 steps): 17 s on 16 vCPUs (Intel Xeon).", "Our DFT code, r²SCAN+rVV10 single point with band energies (4 atoms, 432 k-points, bands at 201 k-points): 18 s on 4 vCPUs (Intel Xeon).", "Our DFT code, r²SCAN+rVV10 single point with density of states (4 atoms, 1,372 k-points): 30 s on 4 vCPUs (Intel Xeon).", "Our DFT code, r²SCAN+rVV10+SOC single point with density of states (4 atoms, 1,372 k-points): 17 s on 16 vCPUs (Intel Xeon).", "Together these used 16 vCPU-minutes."]}}